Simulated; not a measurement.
{"formula": "Sc4IrAu2", "space_group": "R-3m", "property": "relaxed structure and formation energy", "method": {"name": "r²SCAN", "program": "our DFT code", "known_error": "On alloys and other crystals with few anions or none in our tests, it missed measured formation enthalpies by 0.05 eV per atom and volumes by 1.5% on average. Its competing phases and elements may have used any of our builds. Put on one zero, their energies agreed within 0.13 meV per atom in nine of ten, but about one magnetic run in fifty ended in another state."}, "notes": ["A learned potential took the relaxation's first steps, and DFT finished it. No distortion of lower symmetry was looked for, except any that an order of spins or orbitals brings, so the crystal may be unstable against one.", "The values with spin–orbit coupling rest on a further run, with no atom moved. All the others leave it out. In our tests on six compounds, our DFT code and VASP differed by 0.01 eV per atom on average in the coupling's effect on the formation energy.", "The hull is built from a list of measured and predicted phases of these elements, in the same method. Most of those were relaxed by a learned potential and then loosely by DFT, which in a few left the potential's cell as it was.", "In our tests the cohesive energies of 22 transition metals missed by 0.4 eV per atom on average, and a compound carries its elements' errors in proportion.", "The states at the Fermi level are averaged over about 0.1 eV.", "A label such as Sc1 counts that element's sites, in the structure's order.", "The formation energy is relative to hcp Sc (ferromagnetic in r²SCAN, unlike the real metal; the moments lower that metal by about 40 meV per Sc atom), fcc Ir and fcc Au.", "Our list of phases has no other structure of this formula, so none was compared."], "structure": {"cell": {"a": 4.656, "c": 22.795}, "sites": [["Sc", "6c", 0, 0, 0.124], ["Sc", "6c", 0, 0, 0.3742], ["Ir", "3a", 0, 0, 0], ["Au", "6c", 0, 0, 0.2491]], "relaxed_in": "r²SCAN", "before_relaxation": {"source": "a calculated one from the Alexandria database", "space_group": "R-3m", "cell": {"a": 4.684, "c": 22.927}, "sites": [["Sc", "6c", 0, 0, 0.1238], ["Sc", "6c", 0, 0, 0.3738], ["Ir", "3a", 0, 0, 0], ["Au", "6c", 0, 0, 0.2483]]}}, "values": {"formation_energy_eV_per_atom": -0.785, "energy_above_hull_meV_per_atom": 90, "cohesive_energy_eV_per_atom": 5.08, "band_gap_eV": 0.0, "states_at_fermi_level_per_eV_per_atom": 0.81, "unenhanced_sommerfeld_coefficient_mJ_per_K2_per_mol_of_atoms": 1.91, "density_g_per_cm3": 8.92, "volume_Å3_per_atom": 20.38, "magnetic_order": "none", "formation_energy_with_spin_orbit_eV_per_atom": -0.814, "band_gap_with_spin_orbit_eV": 0.0, "states_at_fermi_level_with_spin_orbit_per_eV_per_atom": 0.74, "dimensions_of_bonding": 3, "is_polar": false, "nearest_neighbours_Å": {"Sc–Ir": 2.83, "Sc–Au": 2.84}, "neighbours": {"Sc1": "1 Ir at 2.83 Å, 4 Au (3 at 2.84 and 1 at 2.85 Å) and 6 Sc (3 at 3.29 and 3 at 3.32 Å)", "Sc2": "3 Ir at 2.85 Å, 4 Au (1 at 2.85 and 3 at 2.86 Å) and 6 Sc (3 at 3.27 and 3 at 3.29 Å)", "Ir": "8 Sc (2 at 2.83 and 6 at 2.85 Å) and 6 Au at 3.30 Å", "Au": "8 Sc (3 at 2.84, 2 at 2.85 and 3 at 2.86 Å) and 3 Ir at 3.30 Å"}, "lowest_mixture_of_other_formulas": [{"formula": "Sc2Au", "space_group": "Pnma", "share_of_atoms": 0.429, "formation_energy_eV_per_atom": -0.715, "structure_is_from": "the Materials Project"}, {"formula": "Sc5Ir4Au", "space_group": "P4/mmm", "share_of_atoms": 0.357, "formation_energy_eV_per_atom": -1.073, "structure_is_from": "Alexandria"}, {"formula": "ScAu", "space_group": "Cmcm", "share_of_atoms": 0.214, "formation_energy_eV_per_atom": -0.86, "structure_is_by_analogy": true}], "energy_above_that_mixture_meV_per_atom": 90}, "notes_on_the_results": {"notes": ["The ScAu in the mixture lies 5 meV per atom below a measured form, which is in space group Pm-3m (COD 1510291).", "No lower state came from starting with parallel or opposed spins."]}, "run_times": {"relaxation_and_ground_state": ["The learned potential PET-MAD, first guess at the structure, which DFT may not use (7 atoms): 15 s on 4 vCPUs (AMD EPYC).", "Our DFT code, r²SCAN single point, 14 runs: from 11 s (7 atoms, 64 k-points, spin-polarised) to 39 s (14 atoms, 128 k-points, spin-polarised, light settings) on 4 vCPUs (Intel Xeon), summing to 5.8 min.", "Our DFT code, r²SCAN single point, 2 runs (14 atoms, 128 k-points, spin-polarised, light settings): 24 to 25 s each on 16 vCPUs (Intel Xeon).", "Our DFT code, r²SCAN relaxation (7 atoms, 256 k-points, 5 steps): 20 s on 4 vCPUs (Intel Xeon).", "Our DFT code, r²SCAN single point with band energies (7 atoms, 338 k-points, bands at 154 k-points): 37 s on 4 vCPUs (Intel Xeon).", "Our DFT code, r²SCAN single point with density of states (7 atoms, 196 k-points, 1,568-point k-mesh for the density of states): 23 s on 4 vCPUs (Intel Xeon).", "Our DFT code, r²SCAN+SOC single point with density of states (7 atoms, 196 k-points, 1,568-point k-mesh for the density of states): 12 s on 16 vCPUs (AMD EPYC).", "Together these used 46 vCPU-minutes."]}}